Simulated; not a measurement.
{"formula": "Ba2TiO4", "space_group": "P2_1/c", "property": "point defect", "of": {"defect": "Cr on Ti's site"}, "method": {"name": "r²SCAN supercell at one k-point, searched from several starting structures in PBEsol, corrected for its size, and set against HSE06's band edges, with the energies of the states that are stable or nearly so from a larger supercell of 112 atoms", "program": "VASP 6.6.1, with our DFT code for the band edges and the permittivity, and pydefect 0.10.1 for the correction", "known_error": "Twenty-nine levels of Ti to Cu, nearly all in tetrahedral semiconductors, were 0.2 eV from measured ones on average, but both in gaps of over 3.5 eV were 0.8 too high; formation energies were 0.5 eV off for Schottky and Frenkel pairs, nearly all in halides, and a like calculation of neutral oxygen vacancies was 0.8 eV off; those tests had no larger supercell."}, "notes": ["Charges from +2 to −4 were calculated, in a supercell of 56 atoms whose images lie 9.8 Å apart. There, at one mean-value k-point, away from Γ, VASP relaxed 60 defect structures with PBEsol, and then, with r²SCAN, the best at each charge that the defect held. A relaxation stops, often at its first step in the second functional, once it is predicted to gain under 4 meV more in the first or 8 meV in the second, and that gain is counted. One that runs out of steps may have up to 50 meV left. The size correction (after Kumagai and Oba) uses a static permittivity of 13.0 to 16.5 by axis.", "The remaining notes are on the crystal's structure and ground state.", "In a wide-gap oxide of Ti, V, Nb, Ta, Mo or W, the gap in r²SCAN is typically 0 to 15% below the measured edge of absorption, by our tests."], "caution": "Some of these results are doubtful; see the notes after them.", "values": {"host_band_gap_eV": 5.74, "stable_charges": [2, 1, 0, -1, -2, -4], "transition_levels": [{"charges": "+2/+1", "above_valence_band_eV": 1.89, "below_conduction_band_eV": 3.85}, {"charges": "+1/0", "above_valence_band_eV": 2.75, "below_conduction_band_eV": 2.98}, {"charges": "0/-1", "above_valence_band_eV": 4.65, "below_conduction_band_eV": 1.08}, {"charges": "-1/-2", "above_valence_band_eV": 5.11, "below_conduction_band_eV": 0.63}, {"charges": "-2/-4", "above_valence_band_eV": 5.43, "below_conduction_band_eV": 0.31}], "formation_energy_with_fermi_level_at_valence_band_top_eV": {"+2": -4.78, "+1": -2.89, "0": -0.14, "-1": 4.51, "-2": 9.62, "-3": 15.19, "-4": 20.48}, "formation_energy_with_fermi_level_in_mid_gap_eV": -0.14, "growth_for_these_energies": {"favours_the_defect": "most", "chemical_potentials_from_elements_at_0_K_eV": {"Cr": -0.79, "Ti": -4.3}, "in_equilibrium_with": ["solid Ba₂CrO₄ from the Materials Project"]}, "unpaired_electrons": {"+2": 0, "+1": 1, "0": 2, "-1": 3, "-2": 4, "-4": 4}, "capture_of_a_carrier": {"charge_before": 1, "captures": "electron", "zero_phonon_line_eV": 2.98, "relaxation_energy_eV": 1.0, "mean_phonon_energy_meV": 87, "huang_rhys_factor": 11.5, "classical_barrier_to_nonradiative_capture_eV": 0.98, "emission_peak_if_radiative_eV": 1.98, "emission_width_at_300_K_eV": 0.72}}, "structure": {"cell": {"a": 6.148, "b": 7.682, "c": 11.873, "beta": 117.45}, "sites": [["Ba", "4e", 0.0251, -0.0011, 0.3007], ["Ba", "4e", 0.3069, 0.1594, 0.0743], ["Ti", "4e", 0.3434, 0.72, 0.0828], ["O", "4e", 0.1424, 0.6755, 0.6375], ["O", "4e", 0.2591, 0.6813, 0.4281], ["O", "4e", 0.2791, 0.0091, 0.5655], ["O", "4e", 0.3336, 0.2397, 0.8116]], "relaxed_in": "r²SCAN", "starting_structure": "a measured one from the Crystallography Open Database"}, "ground_state": {"method": "r²SCAN", "program": "our DFT code", "energy_above_hull_meV_per_atom": 0, "magnetic_order": "none"}, "notes_on_the_results": {"notes": ["Its formation energy is below zero at every Fermi level, so either the crystal takes up this defect in bulk, or a competing phase that would limit it isn't listed.", "Aligned by the mean electrostatic potential, HSE06's valence-band top lies 0.70 eV below r²SCAN's, and its conduction-band bottom 0.29 eV above r²SCAN's, whose gap is 4.75 eV with the supercell's settings. Unless it is said below, a deep level stays put while those edges move, so its depth changes by that edge's shift.", "With r²SCAN, VASP also relaxed the states that are stable or nearly so in a larger supercell, of 112 atoms whose images lie 13.1 Å apart, and corrected them likewise. That changed their energies by −0.01 eV at +2, −0.02 eV at +1, −0.01 eV at 0, −0.04 eV at −1, −0.09 eV at −2, −0.08 eV at −3 and −0.42 eV at −4. The results include those changes, while the structures, the relaxation that follows a capture and any other state's energy are the first cell's. Counting from the valence-band top, the first cell alone gave (+2/+1) at 1.90 eV; (+1/0) at 2.74 eV; (0/−1) at 4.69 eV; (−1/−2) at 5.15 eV; (−2/−3) at 5.56 eV; (−3/−4) at 5.63 eV. A still larger cell might move (−2/−4) by up to as much again, either way.", "The level (−2/−4) takes more than one electron at once (negative U), and there the charge −3 lies 0.15 eV higher.", "At a charge of +2, it has 4 O at 1.62 to 1.65 Å, where Ti had 4 O at 1.79 to 1.83 Å. At a charge of +1, with one unpaired electron and 96% of the atoms' spin on one Cr, it has 4 O at 1.68 to 1.71 Å, where Ti had 4 O at 1.79 to 1.83 Å. At a charge of 0, with two unpaired electrons and 94% of the atoms' spin on one Cr, it has 4 O at 1.74 to 1.80 Å, where Ti had 4 O at 1.79 to 1.83 Å. At a charge of −1, with three unpaired electrons and 93% of the atoms' spin on one Cr, it has 4 O at 1.84 to 1.98 Å, where Ti had 4 O at 1.79 to 1.83 Å. At a charge of −2, with four unpaired electrons and 92% of the atoms' spin on one Cr, it has 4 O at 1.92 to 2.01 Å, where Ti had 4 O at 1.79 to 1.83 Å.", "At a charge of +1 the defect can capture an electron from the conduction-band bottom, which frees 2.98 eV. The atoms then move, by 2.7 amu^½ Å in mass-weighted distance, and give 1.00 eV to phonons, so the emission peaks at 1.98 eV. Of that relaxation, 0.41 eV is the correction for the cell's size, mostly for the ions' polarisation beyond it. The motion and its forces are only those within the cell. By the forces that set off that motion, the phonons' mean energy is 87 meV, and so the Huang–Rhys factor is 11. That makes the band 0.70 eV wide at half its height in the cold, and 0.72 eV at 300 K. The two states' parabolas cross 0.98 eV up, which is the classical barrier to capture without light. Any error in HSE06's gap passes into these energies. Stiff modes rule the phonons' mean energy, so the Huang–Rhys factor is a lower bound. This isn't the light of a transition within Cr's own d or f shells, which wasn't calculated. The electron is taken from its band's edge, though by this method it first traps itself in this crystal, by 0.67 eV, which would lower the zero-phonon line by as much. In our tests in GaN, this method's emission peaks were 0.15 to 0.9 eV too low.", "At a charge of 0 and −3 at least one starting structure didn't settle, or rearranged the whole cell, and is left out. Where Cr has a partly filled d or f shell, its levels are less sure, since r²SCAN misplaces such a shell.", "O₂ is taken as no richer than at 1000 K and 1 bar, and all else is at 0 K. With the Fermi level less than 2.89 eV above the valence-band top, or less than 1.22 eV below the conduction-band bottom, its energy is below zero, so it would form until it had pushed the Fermi level back.", "The size correction reaches 1.9 eV in the first supercell, so the energy at a charge of −4 is less sure. By this method, the last electron at a charge of −2 and −4 is bound hardly more deeply, if at all, than one that traps itself in the perfect crystal, which gains 0.67 eV with its self-interaction avoided. So it may belong or pass to the host, and those charges may not be stable. Its structure at a charge of −4 isn't described here, and may differ by bonds that are broken or made. Only the nearest neighbours are listed, so longer bonds may be left out. In such a compound of Ti, HSE06's gap may be too wide as well as too narrow, and the levels' depths err with it. The edges' error also passes into the formation energies of charged states, and of those with a shallow or localised carrier."]}, "run_times": {"this_property": ["Our DFT code, r²SCAN single point (28 atoms, 24 k-points): 14 s on 4 vCPUs (AMD EPYC).", "Our DFT code, HSE06 single point with band energies (28 atoms, 12 k-points, bands at 7 k-points): 4.8 min on 16 vCPUs (AMD EPYC).", "Our DFT code, r²SCAN single point with band energies (28 atoms, 40 k-points, bands at 4 k-points): 10 s on 16 vCPUs (AMD EPYC).", "Our DFT code, r²SCAN DFPT Γ-point phonons, permittivity and Born charges with their ground state (28 atoms, 24 k-points, further k-points of its own for the field's response): 1.8 min on 16 vCPUs (AMD EPYC).", "pydefect, finite-size charge corrections, 54 runs: 2 to 5 s each on 4 vCPUs, summing to 2.0 min.", "Its runs, timed or not, include those on the perfect crystal, and any on an element, but not those behind its hull of competing phases."]}}